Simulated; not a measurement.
{"formula": "NaInSi2O6", "space_group": "C2/c", "property": "shifts of the vibrations at Γ with pressure", "method": {"name": "harmonic modes at Γ, from force constants by perturbation theory in r²SCAN, in cells with 2% less and more volume, with the shape and atoms relaxed", "program": "The DFT code, with our own scripts for the modes and their slopes", "known_error": "In our tests on 14 insulators without moments, half of 62 measured slopes, all under 10 cm⁻¹ per GPa, were met within 0.4, and nine in ten within 1.1."}, "notes": ["A Grüneisen parameter is −d ln ν/d ln V, and a slope is that times the frequency over the bulk modulus, both at zero pressure and 0 K.", "In our tests, two codes' Grüneisen parameters differed by up to 0.15 for lines above 170 cm⁻¹, and mostly by up to 0.4 for those from 90 to 150, and none under 90 was compared. For a line near 90 cm⁻¹ that pressure softens fast, they were −5.9 and −4.4.", "Polar modes are taken at their transverse frequencies.", "The cell's angles change too, so the axes' changes needn't add up to the volume's.", "The remaining notes are on the crystal's structure and ground state.", "The gap in r²SCAN is typically 20 to 30% too narrow, by our tests."], "structure": {"cell": {"a": 9.934, "b": 9.136, "c": 5.382, "beta": 107.46}, "sites": [["Na", "4e", 0, 0.198, 0.25], ["In", "4e", 0, 0.605, 0.25], ["Si", "8f", 0.208, 0.0864, 0.7497], ["O", "8f", 0.1198, 0.4196, 0.1538], ["O", "8f", 0.1425, 0.2455, 0.6792], ["O", "8f", 0.1509, 0.011, 0.9783]], "relaxed_in": "r²SCAN", "starting_structure": "a calculated one from the Materials Project"}, "values": {"highest_mode_slope_cm-1_per_GPa": 5.6, "highest_mode_gruneisen_parameter": 0.57, "least_gruneisen_parameter_of_modes_from_50_cm-1": -0.7, "modes": [{"frequency_cm-1": 92, "symmetry": "Bg", "allowed_in": "Raman", "gruneisen_parameter": 0.8, "slope_cm-1_per_GPa": 0.7, "kinetic_energy_and_motion": "Na 81%"}, {"frequency_cm-1": 105, "symmetry": "Bu", "allowed_in": "infrared", "gruneisen_parameter": 1.3, "slope_cm-1_per_GPa": 1.3, "kinetic_energy_and_motion": "Na 76%"}, {"frequency_cm-1": 115, "symmetry": "Bg", "allowed_in": "Raman", "gruneisen_parameter": 0.2, "slope_cm-1_per_GPa": 0.2, "kinetic_energy_and_motion": "In 64%"}, {"frequency_cm-1": 122, "symmetry": "Ag", "allowed_in": "Raman", "gruneisen_parameter": 0.7, "slope_cm-1_per_GPa": 0.8, "kinetic_energy_and_motion": "O 71%, Si 23%"}, {"frequency_cm-1": 132, "symmetry": "Bu", "allowed_in": "infrared", "gruneisen_parameter": 0.6, "slope_cm-1_per_GPa": 0.7, "kinetic_energy_and_motion": "O 54%, In 26%"}, {"frequency_cm-1": 137, "symmetry": "Bg", "allowed_in": "Raman", "gruneisen_parameter": 0.9, "slope_cm-1_per_GPa": 1.2, "kinetic_energy_and_motion": "O 66%, Si 19%"}, {"frequency_cm-1": 147, "symmetry": "Ag", "allowed_in": "Raman", "gruneisen_parameter": 0.2, "slope_cm-1_per_GPa": 0.3, "kinetic_energy_and_motion": "In 73%"}, {"frequency_cm-1": 148, "symmetry": "Au", "allowed_in": "infrared", "gruneisen_parameter": -0.7, "slope_cm-1_per_GPa": -1.0, "kinetic_energy_and_motion": "O 52%, In 33%"}, {"frequency_cm-1": 165, "symmetry": "Ag", "allowed_in": "Raman", "gruneisen_parameter": 1.0, "slope_cm-1_per_GPa": 1.6, "kinetic_energy_and_motion": "Na 63%, O 18%"}, {"frequency_cm-1": 183, "symmetry": "Au", "allowed_in": "infrared", "gruneisen_parameter": 2.07, "slope_cm-1_per_GPa": 3.5, "kinetic_energy_and_motion": "Na 88%"}, {"frequency_cm-1": 190, "symmetry": "Bg", "allowed_in": "Raman", "gruneisen_parameter": 0.68, "slope_cm-1_per_GPa": 1.2, "kinetic_energy_and_motion": "In 74%"}, {"frequency_cm-1": 196, "symmetry": "Ag", "allowed_in": "Raman", "gruneisen_parameter": 0.82, "slope_cm-1_per_GPa": 1.5, "kinetic_energy_and_motion": "O 68%, Si 29%"}, {"frequency_cm-1": 204, "symmetry": "Bu", "allowed_in": "infrared", "gruneisen_parameter": 0.58, "slope_cm-1_per_GPa": 1.1, "kinetic_energy_and_motion": "O 72%"}, {"frequency_cm-1": 207, "symmetry": "Bu", "allowed_in": "infrared", "gruneisen_parameter": 0.28, "slope_cm-1_per_GPa": 0.5, "kinetic_energy_and_motion": "In 40%, O 34%, Na 20%"}, {"frequency_cm-1": 219, "symmetry": "Bg", "allowed_in": "Raman", "gruneisen_parameter": 0.81, "slope_cm-1_per_GPa": 1.6, "kinetic_energy_and_motion": "Na 60%, O 22%"}, {"frequency_cm-1": 222, "symmetry": "Ag", "allowed_in": "Raman", "gruneisen_parameter": 1.77, "slope_cm-1_per_GPa": 3.7, "kinetic_energy_and_motion": "O 63%, Na 24%"}, {"frequency_cm-1": 254, "symmetry": "Au", "allowed_in": "infrared", "gruneisen_parameter": 0.9, "slope_cm-1_per_GPa": 2.1, "kinetic_energy_and_motion": "O 82%"}, {"frequency_cm-1": 267, "symmetry": "Bu", "allowed_in": "infrared", "gruneisen_parameter": 1.91, "slope_cm-1_per_GPa": 4.8, "kinetic_energy_and_motion": "O 57%, Na 27%"}, {"frequency_cm-1": 270, "symmetry": "Bu", "allowed_in": "infrared", "gruneisen_parameter": 1.62, "slope_cm-1_per_GPa": 4.1, "kinetic_energy_and_motion": "O 46%, Na 43%"}, {"frequency_cm-1": 288, "symmetry": "Bg", "allowed_in": "Raman", "gruneisen_parameter": 1.34, "slope_cm-1_per_GPa": 3.6, "kinetic_energy_and_motion": "O 74%, Na 17%"}, {"frequency_cm-1": 303, "symmetry": "Bg", "allowed_in": "Raman", "gruneisen_parameter": 1.11, "slope_cm-1_per_GPa": 3.1, "kinetic_energy_and_motion": "O 71%"}, {"frequency_cm-1": 312, "symmetry": "Au", "allowed_in": "infrared", "gruneisen_parameter": 0.93, "slope_cm-1_per_GPa": 2.7, "kinetic_energy_and_motion": "O 82%"}, {"frequency_cm-1": 314, "symmetry": "Ag", "allowed_in": "Raman", "gruneisen_parameter": 1.38, "slope_cm-1_per_GPa": 4.0, "kinetic_energy_and_motion": "O 90%"}, {"frequency_cm-1": 341, "symmetry": "Bg", "allowed_in": "Raman", "gruneisen_parameter": 0.67, "slope_cm-1_per_GPa": 2.1, "kinetic_energy_and_motion": "O 93%"}, {"frequency_cm-1": 359, "symmetry": "Bg", "allowed_in": "Raman", "gruneisen_parameter": 0.99, "slope_cm-1_per_GPa": 3.3, "kinetic_energy_and_motion": "O 81%"}, {"frequency_cm-1": 360, "symmetry": "Bu", "allowed_in": "infrared", "gruneisen_parameter": 1.09, "slope_cm-1_per_GPa": 3.7, "kinetic_energy_and_motion": "O 71%, Si 21%"}, {"frequency_cm-1": 363, "symmetry": "Au", "allowed_in": "infrared", "gruneisen_parameter": 1.05, "slope_cm-1_per_GPa": 3.5, "kinetic_energy_and_motion": "O 86%"}, {"frequency_cm-1": 365, "symmetry": "Ag", "allowed_in": "Raman", "gruneisen_parameter": 0.94, "slope_cm-1_per_GPa": 3.2, "kinetic_energy_and_motion": "O 71%, Si 24%"}, {"frequency_cm-1": 376, "symmetry": "Au", "allowed_in": "infrared", "gruneisen_parameter": 0.58, "slope_cm-1_per_GPa": 2.0, "kinetic_energy_and_motion": "O 86%"}, {"frequency_cm-1": 378, "symmetry": "Ag", "allowed_in": "Raman", "gruneisen_parameter": 0.66, "slope_cm-1_per_GPa": 2.3, "kinetic_energy_and_motion": "O 95%"}, {"frequency_cm-1": 393, "symmetry": "Bu", "allowed_in": "infrared", "gruneisen_parameter": 0.73, "slope_cm-1_per_GPa": 2.7, "kinetic_energy_and_motion": "O 86%"}, {"frequency_cm-1": 446, "symmetry": "Bg", "allowed_in": "Raman", "gruneisen_parameter": 0.62, "slope_cm-1_per_GPa": 2.6, "kinetic_energy_and_motion": "O 53%, Si 40%"}, {"frequency_cm-1": 453, "symmetry": "Au", "allowed_in": "infrared", "gruneisen_parameter": 0.54, "slope_cm-1_per_GPa": 2.3, "kinetic_energy_and_motion": "O 62%, Si 35%"}, {"frequency_cm-1": 457, "symmetry": "Bu", "allowed_in": "infrared", "gruneisen_parameter": 0.42, "slope_cm-1_per_GPa": 1.8, "kinetic_energy_and_motion": "O 75%, Si 21%"}, {"frequency_cm-1": 489, "symmetry": "Ag", "allowed_in": "Raman", "gruneisen_parameter": 0.54, "slope_cm-1_per_GPa": 2.5, "kinetic_energy_and_motion": "O 80%, Si 20%"}, {"frequency_cm-1": 491, "symmetry": "Au", "allowed_in": "infrared", "gruneisen_parameter": 0.7, "slope_cm-1_per_GPa": 3.2, "kinetic_energy_and_motion": "O 70%, Si 29%"}, {"frequency_cm-1": 520, "symmetry": "Bu", "allowed_in": "infrared", "gruneisen_parameter": 0.37, "slope_cm-1_per_GPa": 1.8, "kinetic_energy_and_motion": "O 62%, Si 31%"}, {"frequency_cm-1": 526, "symmetry": "Bg", "allowed_in": "Raman", "gruneisen_parameter": 0.49, "slope_cm-1_per_GPa": 2.4, "kinetic_energy_and_motion": "O 95%"}, {"frequency_cm-1": 528, "symmetry": "Ag", "allowed_in": "Raman", "gruneisen_parameter": 0.41, "slope_cm-1_per_GPa": 2.0, "kinetic_energy_and_motion": "O 60%, Si 37%"}, {"frequency_cm-1": 543, "symmetry": "Au", "allowed_in": "infrared", "gruneisen_parameter": 0.48, "slope_cm-1_per_GPa": 2.4, "kinetic_energy_and_motion": "O 96%"}, {"frequency_cm-1": 544, "symmetry": "Bg", "allowed_in": "Raman", "gruneisen_parameter": 0.67, "slope_cm-1_per_GPa": 3.4, "kinetic_energy_and_motion": "O 70%, Si 26%"}, {"frequency_cm-1": 619, "symmetry": "Bu", "allowed_in": "infrared", "gruneisen_parameter": 0.57, "slope_cm-1_per_GPa": 3.3, "kinetic_energy_and_motion": "O 58%, Si 40%"}, {"frequency_cm-1": 654, "symmetry": "Ag", "allowed_in": "Raman", "gruneisen_parameter": 0.65, "slope_cm-1_per_GPa": 4.0, "kinetic_energy_and_motion": "O 65%, Si 34%"}, {"frequency_cm-1": 726, "symmetry": "Au", "allowed_in": "infrared", "gruneisen_parameter": 0.3, "slope_cm-1_per_GPa": 2.0, "kinetic_energy_and_motion": "Si 87%; stretches Si–O"}, {"frequency_cm-1": 740, "symmetry": "Bg", "allowed_in": "Raman", "gruneisen_parameter": 0.45, "slope_cm-1_per_GPa": 3.1, "kinetic_energy_and_motion": "Si 85%, O 15%; stretches Si–O"}, {"frequency_cm-1": 855, "symmetry": "Au", "allowed_in": "infrared", "gruneisen_parameter": 0.98, "slope_cm-1_per_GPa": 7.8, "kinetic_energy_and_motion": "O 75%, Si 25%; stretches Si–O"}, {"frequency_cm-1": 868, "symmetry": "Bg", "allowed_in": "Raman", "gruneisen_parameter": 0.83, "slope_cm-1_per_GPa": 6.7, "kinetic_energy_and_motion": "O 77%, Si 22%; stretches Si–O"}, {"frequency_cm-1": 891, "symmetry": "Bu", "allowed_in": "infrared", "gruneisen_parameter": 0.8, "slope_cm-1_per_GPa": 6.6, "kinetic_energy_and_motion": "O 63%, Si 37%; stretches Si–O"}, {"frequency_cm-1": 935, "symmetry": "Bu", "allowed_in": "infrared", "gruneisen_parameter": 0.41, "slope_cm-1_per_GPa": 3.6, "kinetic_energy_and_motion": "O 77%, Si 23%; stretches Si–O"}, {"frequency_cm-1": 937, "symmetry": "Ag", "allowed_in": "Raman", "gruneisen_parameter": 0.42, "slope_cm-1_per_GPa": 3.7, "kinetic_energy_and_motion": "O 77%, Si 23%; stretches Si–O"}, {"frequency_cm-1": 968, "symmetry": "Ag", "allowed_in": "Raman", "gruneisen_parameter": 0.73, "slope_cm-1_per_GPa": 6.6, "kinetic_energy_and_motion": "O 60%, Si 39%; stretches Si–O"}, {"frequency_cm-1": 1008, "symmetry": "Au", "allowed_in": "infrared", "gruneisen_parameter": 0.36, "slope_cm-1_per_GPa": 3.4, "kinetic_energy_and_motion": "O 92%; stretches Si–O"}, {"frequency_cm-1": 1014, "symmetry": "Bg", "allowed_in": "Raman", "gruneisen_parameter": 0.45, "slope_cm-1_per_GPa": 4.3, "kinetic_energy_and_motion": "O 84%, Si 16%; stretches Si–O"}, {"frequency_cm-1": 1021, "symmetry": "Bg", "allowed_in": "Raman", "gruneisen_parameter": 0.54, "slope_cm-1_per_GPa": 5.1, "kinetic_energy_and_motion": "O 66%, Si 34%; stretches Si–O"}, {"frequency_cm-1": 1038, "symmetry": "Ag", "allowed_in": "Raman", "gruneisen_parameter": 0.57, "slope_cm-1_per_GPa": 5.5, "kinetic_energy_and_motion": "O 70%, Si 30%; stretches Si–O"}, {"frequency_cm-1": 1040, "symmetry": "Au", "allowed_in": "infrared", "gruneisen_parameter": 0.56, "slope_cm-1_per_GPa": 5.5, "kinetic_energy_and_motion": "O 63%, Si 37%; stretches Si–O"}, {"frequency_cm-1": 1045, "symmetry": "Bu", "allowed_in": "infrared", "gruneisen_parameter": 0.57, "slope_cm-1_per_GPa": 5.6, "kinetic_energy_and_motion": "O 65%, Si 35%; stretches Si–O"}], "bulk_modulus_GPa": 107, "percent_change_of_axes_for_1_percent_of_volume": {"a": 0.36, "b": 0.39, "c": 0.33}}, "measured": ["Measured: bulk modulus 109 GPa (single crystal, single-crystal X-ray diffraction in a diamond anvil cell to 7.83 GPa)."], "ground_state": {"method": "r²SCAN", "program": "dft", "energy_above_hull_meV_per_atom": 0, "magnetic_order": "none"}, "notes_on_the_results": {"notes": ["A separate calculation of its harmonic spectrum, by frozen waves, found no imaginary mode at its own wavevectors."]}, "run_times": {"this_property": ["r²SCAN relaxation in a fixed cell, 9 runs (20 atoms, 168 k-points): from 14 s (2 steps) to 25 s (5 steps) on 16 vCPUs (AMD EPYC), summing to 3.1 min.", "r²SCAN DFPT Γ-point phonons with their ground state, 3 runs (20 atoms, 40 k-points): 22 to 37 s each on 16 vCPUs (Intel Xeon), summing to 85 s.", "Together these used 72 vCPU-minutes."]}}